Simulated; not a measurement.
{"formula": "Cs2Na2P2Se6", "space_group": "C2/m", "property": "Bader charges", "method": {"name": "r²SCAN+rVV10, with Bader's analysis of the density", "program": "our DFT code", "known_error": "In our tests on over 100 crystals, our DFT code's and VASP's mean charges of an element differed by 0.01 e in the median, and by about 0.3 e at most, in perchlorates, where our DFT code's match a calculation with all the electrons."}, "notes": ["A Bader charge is not an oxidation state: in a salt it's usually smaller, and in an alloy it also counts how the atoms share the space.", "Our own script averages the atoms' charges, and gives any maximum of the density on a bond between two like atoms of a non-metal or metalloid to those atoms.", "The remaining notes are on the crystal's structure and ground state.", "The gap in r²SCAN+rVV10 is typically 20 to 30% too narrow, by our tests."], "values": {"mean_charges_e": {"Cs": 0.79, "Na": 0.84, "P": 0.42, "Se": -0.69}, "mean_basin_volumes_Å3": {"Cs": 38.6, "Na": 10.9, "P": 15.0, "Se": 40.2}}, "structure": {"cell": {"a": 12.949, "b": 7.648, "c": 8.045, "beta": 98.67}, "sites": [["Cs", "4i", 0.1584, 0, 0.3628], ["Na", "4g", 0, 0.2933, 0], ["P", "4i", 0.4816, 0, 0.3559], ["Se", "4i", 0.3683, 0, 0.7404], ["Se", "8j", 0.1062, 0.2601, 0.7158]], "relaxed_in": "r²SCAN+rVV10", "starting_structure": "a calculated one from the Alexandria database"}, "ground_state": {"method": "r²SCAN+rVV10", "program": "our DFT code", "energy_above_hull_meV_per_atom": 50, "magnetic_order": "none"}, "notes_on_the_results": {"notes": ["The basins leave out 6% of the cell, where the density is under 0.001 electrons per bohr³."]}, "run_times": {"this_property": ["Our DFT code, r²SCAN+rVV10 single point with Bader charges (12 atoms, 100 k-points): 14 s on 16 vCPUs (Intel Xeon)."]}}